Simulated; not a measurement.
{"series": "2 F at the O vacancy of amorphous Al₂O₃ in a stack of amorphous Al₂O₃ on bixbyite In₂O₃(001), by its depth at interface 1, bixbyite In₂O₃(001) under amorphous Al₂O₃", "what_changes": "its depth, and with it the local bonds and strain, which differ from site to site", "about": "These values are gathered from the members' own records, and the series may have further members that aren't given here. A pair of members is compared in the methods that have both. The methods disagree on it if two put it in opposite orders, each by more than any stated margin, and it's otherwise too close to tell if one is within that margin. Signs are counted likewise. A percentage is null where the mean size is within the margin. Agreement between methods doesn't show that they're right.", "quantities": [{"quantity": "the binding energy against the free atoms or radicals, in eV, with the Fermi level at mid-gap in bixbyite In₂O₃", "methods_and_checks": ["Plane-wave PAW DFT, with waves that fade out about a cutoff of 510 eV and end at 561, the one k-point (¼, ¼, ¼) and 0.01 eV of Gaussian smearing. The meta-GGA r²SCAN and the screened hybrid HSE06 each relaxed all the atoms, at a fixed lattice. The learned potential PET-MAD proposed the forms. Each defect is in its lowest held charge, and a group such as OH is whole unless a note says otherwise. A layer's band edges are calculated apart, in the same functional on a k-mesh, and lined up by the potential at its inner atoms. They are the bulk material's, and lack a thin layer's confinement, though a monolayer's are those of the lone sheet. A crystal's have r²SCAN's shift from spin–orbit coupling, which nothing else has, and a glass's lie in the tails of its bands. Against 10 measured activation energies of H₂'s reaction with dangling bonds and of the H's loss, with zero-point terms, HSE06 was 0.35 eV off on average (16% of their size). That missed our marks, but beat predicting no change between like cases. The others' mean misses were: HISS 0.36 eV (17%), r²SCAN 0.39 eV (18%). At the Si and Ge of a channel, its barriers counted from H₂ in the gas were on average 0.33 eV too low (21%), and its energies to free an H atom 0.48 eV too high (18%). Some of the measured barriers count from H₂ dissolved in the oxide, which could move that first error by 0.1 eV (6%) either way. Those are all in Si, SiGe, SiC or SiO₂, and no other material's, passivant's or step's energy was checked. r²SCAN's anharmonic X–H stretches were on average 2.6% from 12 measured ones, some of them on free surfaces. That failed our check, as it did no better between like cases than predicting no change. Against 10 measured levels of dangling bonds at Si and SiC under SiO₂, HSE06 was 0.58 eV off on average (28% of the gap). That failed our check, as it did no better between like cases than predicting no change. On Si its +1/0 levels were on average 0.31 eV too low (28%), and its 0/−1 levels 0.13 eV too high (12%). On SiC those of a C adatom over a second-layer C, which may not be the measured centre, were 2.01 eV too high (62%). Against 46 measured levels of main-group defects in bulk crystals, placed in the middle of such stacks' channels, HSE06 gave a value for 43, and was 0.13 eV off on average (7% of the gap). That missed our marks, but beat predicting no change between like cases. Against 24 measured levels of transition metals placed likewise, HSE06 was 0.18 eV off on average (13% of the gap). That passed our check. Against 9 measured levels in insulators, which are less surely assigned, HSE06 gave a value for 7, and was 0.54 eV off on average (8% of the insulator's calculated gap), mostly too low. That missed our marks, but beat predicting no change between like cases. Against 36 measured valence offsets at insulators, HSE06 was 0.73 eV off on average (36% of their size), mostly too low. That missed our marks, but beat predicting no change between like cases. HSE06's isotropic hyperfine couplings were a median of 22% from 9 measured ones. That missed our marks, but beat predicting no change between like cases. On amorphous Al₂O₃ on bixbyite In₂O₃(001): The disorder of so small a cell leaves a built-in field of about 0.5 V/nm in the film, in HSE06, which shifts its levels with depth."], "members": [{"member": "at a depth of 0.1 Å (O118, which was bonded to two Al and two In)", "note": "At mid-gap HSE06 has the charge +2 when bare, and 0 with the passivant. Bare: In HSE06's charge +2 and +1 the atoms that have moved or rebonded reach nearly or right across the cell, so that form may need its own periodic images. Bare: In HSE06's charge +2, +1 and 0 the stack has rebonded well beyond the defect, and an atom over 5 Å away has moved by over 1 Å. Its energy and levels include that rearrangement. With the passivant: In r²SCAN charge 0 lies 0.14 eV lower, by its relaxation alone, once the defect has moved to a site nearby, which isn't counted here. With the passivant: In HSE06's charge −1 and −2 the stack has rebonded well beyond the defect, and an atom over 5 Å away has moved by over 1 Å. Its energy and levels include that rearrangement."}, {"member": "at a depth of 1.2 Å (O193, which was bonded to two Al and one In)", "note": "At mid-gap HSE06 has the charge +2 when bare, and 0 with the passivant.", "HSE06": 6.17, "HISS": 6.04, "r²SCAN": 7.63}, {"member": "at a depth of 1.9 Å (O203, which was bonded to three Al)", "note": "At mid-gap HSE06 has the charge +2 when bare, and 0 with the passivant. Bare: In HSE06 these atoms have left their sites in the clean stack, by up to 2.2 Å: in charge +2, Al164. The energies and levels of such a charge include that rearrangement.", "HSE06": 5.63, "HISS": 5.55, "r²SCAN": 6.85}, {"member": "at a depth of 5.2 Å (O181, which was bonded to three Al)", "note": "At mid-gap HSE06 has the charge +2 when bare, and 0 with the passivant. Bare: In HSE06's charge +1 every held start rebonded, so that the defect left the site at which it was made, or spread into the glass. A level to a charge that stayed includes that rearrangement, which needn't be undone when the carrier returns. Bare: In r²SCAN charge +2 lies 2.63 eV lower, by its relaxation alone, once the defect has moved to a site nearby, which isn't counted here. ", "HSE06": 8.19, "HISS": 8.37, "r²SCAN": 9.68}]}, {"quantity": "the energy that passivation takes up, in eV, with atoms exchanged with their elements and the Fermi level at mid-gap in bixbyite In₂O₃", "methods_and_checks": ["Plane-wave PAW DFT, with waves that fade out about a cutoff of 510 eV and end at 561, the one k-point (¼, ¼, ¼) and 0.01 eV of Gaussian smearing. The meta-GGA r²SCAN and the screened hybrid HSE06 each relaxed all the atoms, at a fixed lattice. The learned potential PET-MAD proposed the forms. Each defect is in its lowest held charge, and a group such as OH is whole unless a note says otherwise. A layer's band edges are calculated apart, in the same functional on a k-mesh, and lined up by the potential at its inner atoms. They are the bulk material's, and lack a thin layer's confinement, though a monolayer's are those of the lone sheet. A crystal's have r²SCAN's shift from spin–orbit coupling, which nothing else has, and a glass's lie in the tails of its bands. Against 10 measured activation energies of H₂'s reaction with dangling bonds and of the H's loss, with zero-point terms, HSE06 was 0.35 eV off on average (16% of their size). That missed our marks, but beat predicting no change between like cases. The others' mean misses were: HISS 0.36 eV (17%), r²SCAN 0.39 eV (18%). At the Si and Ge of a channel, its barriers counted from H₂ in the gas were on average 0.33 eV too low (21%), and its energies to free an H atom 0.48 eV too high (18%). Some of the measured barriers count from H₂ dissolved in the oxide, which could move that first error by 0.1 eV (6%) either way. Those are all in Si, SiGe, SiC or SiO₂, and no other material's, passivant's or step's energy was checked. r²SCAN's anharmonic X–H stretches were on average 2.6% from 12 measured ones, some of them on free surfaces. That failed our check, as it did no better between like cases than predicting no change. Against 10 measured levels of dangling bonds at Si and SiC under SiO₂, HSE06 was 0.58 eV off on average (28% of the gap). That failed our check, as it did no better between like cases than predicting no change. On Si its +1/0 levels were on average 0.31 eV too low (28%), and its 0/−1 levels 0.13 eV too high (12%). On SiC those of a C adatom over a second-layer C, which may not be the measured centre, were 2.01 eV too high (62%). Against 46 measured levels of main-group defects in bulk crystals, placed in the middle of such stacks' channels, HSE06 gave a value for 43, and was 0.13 eV off on average (7% of the gap). That missed our marks, but beat predicting no change between like cases. Against 24 measured levels of transition metals placed likewise, HSE06 was 0.18 eV off on average (13% of the gap). That passed our check. Against 9 measured levels in insulators, which are less surely assigned, HSE06 gave a value for 7, and was 0.54 eV off on average (8% of the insulator's calculated gap), mostly too low. That missed our marks, but beat predicting no change between like cases. Against 36 measured valence offsets at insulators, HSE06 was 0.73 eV off on average (36% of their size), mostly too low. That missed our marks, but beat predicting no change between like cases. HSE06's isotropic hyperfine couplings were a median of 22% from 9 measured ones. That missed our marks, but beat predicting no change between like cases. On amorphous Al₂O₃ on bixbyite In₂O₃(001): The disorder of so small a cell leaves a built-in field of about 0.5 V/nm in the film, in HSE06, which shifts its levels with depth."], "members": [{"member": "at a depth of 0.1 Å (O118, which was bonded to two Al and two In)", "note": "At mid-gap HSE06 has the charge +2 when bare, and 0 with the passivant. Bare: In HSE06's charge +2 and +1 the atoms that have moved or rebonded reach nearly or right across the cell, so that form may need its own periodic images. Bare: In HSE06's charge +2, +1 and 0 the stack has rebonded well beyond the defect, and an atom over 5 Å away has moved by over 1 Å. Its energy and levels include that rearrangement. With the passivant: In r²SCAN charge 0 lies 0.14 eV lower, by its relaxation alone, once the defect has moved to a site nearby, which isn't counted here. With the passivant: In HSE06's charge −1 and −2 the stack has rebonded well beyond the defect, and an atom over 5 Å away has moved by over 1 Å. Its energy and levels include that rearrangement."}, {"member": "at a depth of 1.2 Å (O193, which was bonded to two Al and one In)", "note": "At mid-gap HSE06 has the charge +2 when bare, and 0 with the passivant.", "HSE06": -4.62, "HISS": -4.74, "r²SCAN": -5.92}, {"member": "at a depth of 1.9 Å (O203, which was bonded to three Al)", "note": "At mid-gap HSE06 has the charge +2 when bare, and 0 with the passivant. Bare: In HSE06 these atoms have left their sites in the clean stack, by up to 2.2 Å: in charge +2, Al164. The energies and levels of such a charge include that rearrangement.", "HSE06": -4.07, "HISS": -4.25, "r²SCAN": -5.14}, {"member": "at a depth of 5.2 Å (O181, which was bonded to three Al)", "note": "At mid-gap HSE06 has the charge +2 when bare, and 0 with the passivant. Bare: In HSE06's charge +1 every held start rebonded, so that the defect left the site at which it was made, or spread into the glass. A level to a charge that stayed includes that rearrangement, which needn't be undone when the carrier returns. Bare: In r²SCAN charge +2 lies 2.63 eV lower, by its relaxation alone, once the defect has moved to a site nearby, which isn't counted here. ", "HSE06": -6.64, "HISS": -7.08, "r²SCAN": -7.96}]}]}